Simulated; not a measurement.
{"formula": "TaVMn2Fe2Ge2", "space_group": "P-4m2", "property": "relaxed structure and formation energy", "method": {"name": "r²SCAN", "program": "dft", "known_error": "On magnetic metals in our tests, it missed measured formation enthalpies by 0.08 eV per atom and volumes by 2% on average. Its competing phases and elements may have used any of our builds. Put on one zero, their energies agreed within 0.13 meV per atom in nine of ten, but about one magnetic run in fifty ended in another state."}, "notes": ["A learned potential took the relaxation's first steps, and DFT finished it. No distortion of lower symmetry was looked for, except any that an order of spins or orbitals brings, so the crystal may be unstable against one.", "The values with spin–orbit coupling rest on a further run, with no atom moved and the spins started along c. All the others leave it out.", "The hull is built from a list of measured and predicted phases of these elements, in the same method. Most of those were relaxed by a learned potential and then loosely by DFT, which in a few left the potential's cell as it was.", "In our tests the cohesive energies of 22 transition metals missed by 0.4 eV per atom on average, and a compound carries its elements' errors in proportion.", "The states at the Fermi level are averaged over about 0.1 eV.", "A label such as Ge1 counts that element's sites, in the structure's order.", "Our list of phases has no other structure of this formula, so none was compared.", "r²SCAN puts the magnetic metals Cr, Fe and Co too low in energy beside many of their compounds, so one that has been made can seem unstable, most of all where that element is among its competing phases. In our tests, the formation energies of CoSb, Co₂P, Zr₂Co, HfCo₂, FeGe, FeSi and Cr₃Si lay about 0.1 to 0.2 eV per atom above measured ones, but those of Pt's alloys with Cr or Fe (CrPt₃, FePt, FePt₃ and Fe₃Pt) lay about as far below.", "r²SCAN can give a metal moments that are too large, or that the real one lacks, and can choose the wrong order."], "caution": "Some of these results are doubtful; see the notes after them.", "values": {"formation_energy_eV_per_atom": -0.109, "energy_above_hull_meV_per_atom": 141, "cohesive_energy_eV_per_atom": 4.63, "band_gap_eV": 0.0, "states_at_fermi_level_per_eV_per_atom": 0.56, "unenhanced_sommerfeld_coefficient_mJ_per_K2_per_mol_of_atoms": 1.32, "density_g_per_cm3": 9.05, "volume_Å3_per_atom": 13.73, "magnetic_order": "ferrimagnetic", "kind_of_order_is_decided_in_this_method": false, "net_moment_μB_per_formula_unit": 8.38, "formation_energy_with_spin_orbit_eV_per_atom": -0.11, "band_gap_with_spin_orbit_eV": 0.0, "states_at_fermi_level_with_spin_orbit_per_eV_per_atom": 0.56, "dimensions_of_bonding": 3, "is_polar": false, "nearest_neighbours_Å": {"Mn–Ge": 2.64, "V–Mn": 2.64, "V–Fe": 2.65, "Ta–Ge": 2.67}, "neighbours": {"Ta": "4 Ge at 2.67 Å, 4 Fe at 2.74 Å and 4 Mn at 2.75 Å [cuboctahedron]", "V": "4 Mn at 2.64 Å, 4 Fe at 2.65 Å and 4 Ge at 2.67 Å [cuboctahedron]", "Mn": "2 V at 2.64 Å, 4 Ge (2 at 2.64 and 2 at 2.75 Å), 4 Fe at 2.67 Å and 2 Ta at 2.75 Å [cuboctahedron]", "Fe": "2 V at 2.65 Å, 4 Ge (2 at 2.65 and 2 at 2.74 Å), 4 Mn at 2.67 Å and 2 Ta at 2.74 Å [cuboctahedron]", "Ge1": "4 Ta at 2.67 Å, 4 Fe at 2.74 Å and 4 Mn at 2.75 Å [cuboctahedron]", "Ge2": "4 Mn at 2.64 Å, 4 Fe at 2.65 Å and 4 V at 2.67 Å [cuboctahedron]"}, "shortest_distances_of_other_pairs_Å": {"Ta–Ta": 3.78, "V–V": 3.78, "Mn–Mn": 3.78, "Fe–Fe": 3.78, "Ge–Ge": 3.78}, "lowest_mixture_of_other_formulas": [{"formula": "Mn5Ge3", "space_group": "P6_3/mcm", "share_of_atoms": 0.314, "formation_energy_eV_per_atom": -0.193, "structure_is_from": "the Materials Project"}, {"formula": "VFe7", "space_group": "I4/mmm", "share_of_atoms": 0.286, "formation_energy_eV_per_atom": -0.08, "structure_is_from": "our own calculations"}, {"formula": "TaVGe", "space_group": "Pnma", "share_of_atoms": 0.268, "formation_energy_eV_per_atom": -0.473, "structure_is_by_analogy": true}, {"formula": "TaMnGe", "space_group": "P-62m", "share_of_atoms": 0.107, "formation_energy_eV_per_atom": -0.337, "structure_is_from": "the Materials Project"}, {"formula": "Mn5Ge2", "space_group": "Ibam", "share_of_atoms": 0.025, "formation_energy_eV_per_atom": -0.169, "structure_is_from": "the Materials Project"}], "energy_above_that_mixture_meV_per_atom": 141}, "structure": {"cell": {"a": 3.78, "c": 7.684}, "sites": [["Ta", "1a", 0, 0, 0], ["V", "1c", 0.5, 0.5, 0.5], ["Mn", "2g", 0, 0.5, 0.2602], ["Fe", "2g", 0, 0.5, 0.7416], ["Ge", "1b", 0.5, 0.5, 0], ["Ge", "1d", 0, 0, 0.5]], "relaxed_in": "r²SCAN", "before_relaxation": {"source": "a calculated one from the Open Quantum Materials Database", "space_group": "P-4m2", "cell": {"a": 4.118, "c": 5.825}, "sites": [["Ta", "1a", 0, 0, 0], ["V", "1c", 0.5, 0.5, 0.5], ["Mn", "2g", 0, 0.5, 0.2604], ["Fe", "2g", 0, 0.5, 0.7434], ["Ge", "1b", 0.5, 0.5, 0], ["Ge", "1d", 0, 0, 0.5]]}}, "notes_on_the_results": {"notes": ["The crystal's relaxation moved far from the starting structure.", "The formation energy is relative to bcc Ta, bcc V, antiferromagnetic δ-Mn (lower in r²SCAN than its usual form), ferromagnetic bcc Fe and diamond Ge.", "The magnetic order is undecided, since the lowest states are too close to rank with confidence."]}, "run_times": {"relaxation_and_ground_state": ["The learned potential PET-OMat, first guess at the structure, which DFT may not use (8 atoms): 9 s on 4 vCPUs (AMD EPYC).", "r²SCAN single point, 2 runs (8 atoms, spin-polarised): 28 s (96 k-points) and 57 s (490 k-points, light settings) on 4 vCPUs (AMD EPYC).", "r²SCAN relaxation, 5 runs (spin-polarised): from 14 s (8 atoms, 384 k-points, 5 steps) to 40 s (8 atoms, 392 k-points, 16 steps) on 16 vCPUs (AMD EPYC), summing to 2.2 min.", "r²SCAN single point, 20 runs (8 atoms, spin-polarised): from 16 s to 71 s (both of those: 490 k-points, light settings) on 4 vCPUs (AMD EPYC), summing to 10 min.", "r²SCAN single point, 8 runs (16 atoms, spin-polarised): from 18 s (256 k-points, light settings) to 36 s (392 k-points) on 16 vCPUs (AMD EPYC), summing to 3.6 min.", "r²SCAN single point with band energies (8 atoms, 784 k-points, bands at 175 k-points, spin-polarised): 22 s on 16 vCPUs (AMD EPYC).", "r²SCAN single point with density of states (8 atoms, 216 k-points, 1,728-point k-mesh for the density of states, spin-polarised): 15 s on 16 vCPUs (AMD EPYC).", "r²SCAN+SOC single point with density of states (8 atoms, 216 k-points, 1,728-point k-mesh for the density of states): 35 s on 16 vCPUs (AMD EPYC).", "Together these used 2.7 vCPU-hours."]}}